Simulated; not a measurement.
{"material": "Na(110) on WSi₂(110) (molybdenum disilicide structure)", "family": "metal films on silicides and a germanide", "design": {"metal": "Na(110)", "substrate": "WSi2(110)"}, "interface": "Na(110) on WSi₂(110) (molybdenum disilicide structure)", "metal_structure": "bcc", "model": "A clean film on a clean face, at 0 K. It is strained to a common cell with at least six of its atoms to a layer, and never to a smaller one or a multiple of that, even where the two lattices match, so it usually meets the face at many different sites. The work of adhesion is the work to part them, or twice the metal's surface energy if that is less. The contact angle follows from it by the Young–Dupré equation.", "method": "r²SCAN+rVV10 with PAW at 450 eV, in the DFT code. The learned potential PET-MAD searched for the face's reconstruction and the film's placing, and DFT relaxed the lowest that it found, with the ceramic's lower half held and the film's outer layers rigid. There is no dipole correction. Each material's crystal and surface energy, and an insulator's band edges, were calculated once beforehand, and aren't among this design's timed runs.", "check_against_measurements": {"summary": "No measurement of wetting was found for these crystals, so the values are unchecked. On insulating oxides and halides, the same method's changes were 0.73 J/m² off, against 0.84 for predicting none.", "properties": {}}, "work_of_adhesion_J_per_m2": 0.53, "work_to_part_J_per_m2": 1.12, "work_to_part_before_sides_relax_J_per_m2": 1.15, "work_to_part_by_PET_MAD_J_per_m2": 1.2, "given_back_as_sides_relax_J_per_m2": {"film": 0.01, "ceramic": 0.03}, "contact_angle_degrees": 0, "metal_surface_energy_J_per_m2": 0.26, "ceramic_surface_energy_mean_of_both_faces_J_per_m2": 2.69, "first_layer_above_highest_ceramic_atom_angstrom": 2.64, "first_layer_to_nearest_ceramic_atom": {"Na–W": {"least_angstrom": 3.02, "mean_angstrom": 3.34, "film_atoms": 11, "film_atoms_near_the_least": 6, "near_means_within_angstrom": 0.35}, "Na–Si": {"least_angstrom": 2.83, "mean_angstrom": 3.02, "film_atoms": 11, "film_atoms_near_the_least": 10, "near_means_within_angstrom": 0.35}}, "in_the_top_angstrom_of_a_cell_of_the_bare_face": "2 Si and 1 W", "area_angstrom2": 141.4, "film_principal_strains": [0.0426, -0.0162], "angle_as_laid_between_film_shortest_in_plane_bond_and_face_shortest_repeat_degrees": 10.9, "k_mesh": [3, 2, 1], "crystals": ["WSi₂ is indexed in I4/mmm, with a = 3.205 Å, c = 7.796 Å, as DFT relaxed it. It started from the Crystallography Open Database's entry 1532195, which PET-MAD relaxed first."], "structure_relaxed_by_PET_MAD": {"cell_angstrom": [[-4.558, 7.838, 0.0], [-13.478, -7.838, 0.0], [0.0, 0.0, 29.573]], "elements": ["W", "W", "W", "W", "W", "W", "W", "W", "Si", "Si", "Si", "Si", "Si", "Si", "Si", "Si", "Si", "Si", "Si", "Si", "Si", "Si", "Si", "Si", "W", "W", "W", "W", "W", "W", "W", "W", "Si", "Si", "Si", "Si", "Si", "Si", "Si", "Si", "Si", "Si", "Si", "Si", "Si", "Si", "Si", "Si", "W", "W", "W", "W", "W", "W", "W", "W", "Si", "Si", "Si", "Si", "Si", "Si", "Si", "Si", "Si", "Si", "Si", "Si", "Si", "Si", "Si", "Si", "W", "W", "W", "W", "W", "W", "W", "W", "Si", "Si", "Si", "Si", "Si", "Si", "Si", "Si", "Si", "Si", "Si", "Si", "Si", "Si", "Si", "Si", "Na", "Na", "Na", "Na", "Na", "Na", "Na", "Na", "Na", "Na", "Na", "Na", "Na", "Na", "Na", "Na", "Na", "Na", "Na", "Na", "Na", "Na", "Na", "Na", "Na", "Na", "Na", "Na", "Na", "Na", "Na", "Na", "Na", "Na", "Na", "Na", "Na", "Na", "Na", "Na", "Na", "Na", "Na", "Na"], "positions_angstrom": [[-10.157, 1.958, 5.678], [-7.878, -1.961, 5.678], [-5.648, 1.958, 5.678], [-3.418, 5.877, 5.678], [-7.927, 5.877, 5.678], [-1.139, 1.958, 5.678], [-12.387, -1.961, 5.678], [-14.666, 1.958, 5.678], [-7.875, 3.285, 5.501], [-5.597, -0.634, 5.501], [-3.366, 3.285, 5.501], [-14.614, -0.634, 5.501], [-5.645, 7.204, 5.501], [-12.336, -4.553, 5.501], [-10.106, -0.634, 5.501], [-12.384, 3.285, 5.501], [-12.439, 0.632, 5.5], [-10.16, -3.287, 5.5], [-7.93, 0.632, 5.5], [-5.7, 4.55, 5.5], [-10.209, 4.55, 5.5], [-3.421, 0.632, 5.5], [-14.669, -3.287, 5.5], [-16.948, 0.632, 5.5], [-13.527, -0.0, 7.82], [-11.248, -3.919, 7.82], [-9.018, -0.0, 7.82], [-6.788, 3.919, 7.82], [-6.739, -3.919, 7.82], [-4.509, 0.0, 7.82], [-2.279, 3.919, 7.82], [0.0, 0.0, 7.82], [-11.27, 1.312, 7.82], [-8.992, -2.607, 7.82], [-6.762, 1.312, 7.82], [-4.531, 5.231, 7.82], [-4.483, -2.607, 7.82], [-2.253, 1.312, 7.82], [-13.5, -2.607, 7.82], [-11.222, -6.526, 7.82], [-9.044, 2.607, 7.82], [-6.765, -1.312, 7.82], [-4.535, 2.607, 7.82], [-15.783, -1.312, 7.82], [-2.256, -1.312, 7.82], [-13.504, -5.231, 7.82], [-11.274, -1.312, 7.82], [-8.995, -5.231, 7.82], [-10.158, 1.965, 10.047], [-7.877, -1.963, 10.044], [-5.648, 1.956, 10.051], [-3.416, 5.882, 10.055], [-3.373, -1.962, 10.049], [-1.142, 1.956, 10.053], [-12.388, -1.957, 10.054], [-10.105, -5.874, 10.05], [-7.903, 3.268, 10.089], [-5.619, -0.648, 10.08], [-3.391, 3.268, 10.079], [-14.644, -0.652, 10.094], [-1.113, -0.646, 10.078], [-12.363, -4.563, 10.075], [-10.139, -0.652, 10.081], [-7.853, -4.568, 10.101], [-12.415, 0.647, 10.082], [-10.134, -3.27, 10.09], [-7.896, 0.652, 10.083], [-5.671, 4.563, 10.077], [-5.624, -3.271, 10.1], [-3.39, 0.65, 10.096], [-14.642, -3.269, 10.084], [-12.365, -7.194, 10.077], [-13.526, 0.004, 12.27], [-11.26, -3.917, 12.263], [-9.017, -0.002, 12.236], [-6.774, 3.912, 12.258], [-11.295, 3.919, 12.286], [-4.505, -0.005, 12.272], [-2.278, 3.917, 12.261], [-4.556, 7.836, 12.272], [-11.255, 1.294, 12.311], [-8.977, -2.588, 12.349], [-6.753, 1.318, 12.419], [-4.536, 5.23, 12.322], [-9.018, 5.228, 12.395], [-2.243, 1.321, 12.424], [-13.507, -2.609, 12.34], [-15.781, 1.32, 12.273], [-9.056, 2.584, 12.365], [-6.781, -1.294, 12.304], [-4.529, 2.609, 12.316], [-15.788, -1.319, 12.413], [-6.812, 6.511, 12.279], [-13.498, -5.235, 12.3], [-11.278, -1.318, 12.408], [-13.574, 2.608, 12.407], [-8.149, 3.592, 15.055], [-10.609, 5.946, 14.999], [-11.857, 2.054, 15.016], [-13.509, 7.916, 15.256], [-14.368, 4.397, 15.049], [-15.685, 0.83, 15.013], [-17.497, 6.228, 15.06], [-18.844, 2.76, 15.024], [-20.226, -0.711, 15.003], [-21.611, 5.232, 15.042], [-9.518, 9.587, 15.046], [-5.746, 4.354, 18.066], [-8.616, 6.483, 18.157], [-9.832, 2.875, 18.191], [-11.448, 8.641, 18.182], [-12.614, 5.06, 18.175], [-13.835, 1.458, 18.165], [-15.552, 7.137, 18.181], [-16.704, 3.593, 18.069], [-17.964, 0.057, 18.052], [-19.615, 5.741, 18.153], [-20.868, 2.211, 18.143], [-7.74, 3.617, 21.097], [-10.622, 5.754, 21.097], [-11.83, 2.192, 21.097], [-13.505, 7.892, 21.097], [-14.712, 4.329, 21.097], [-15.92, 0.767, 21.097], [-17.595, 6.467, 21.097], [-18.802, 2.904, 21.097], [-20.01, -0.658, 21.097], [-21.685, 5.042, 21.097], [-9.415, 9.317, 21.097], [-5.695, 4.329, 24.073], [-8.577, 6.467, 24.073], [-9.785, 2.904, 24.073], [-11.46, 8.604, 24.073], [-12.667, 5.042, 24.073], [-13.875, 1.479, 24.073], [-15.55, 7.179, 24.073], [-16.757, 3.617, 24.073], [-17.965, 0.054, 24.073], [-19.64, 5.754, 24.073], [-20.848, 2.192, 24.073]]}, "structure_relaxed_by_DFT": {"cell_angstrom": [[-4.558, 7.838, 0.0], [-13.478, -7.838, 0.0], [0.0, 0.0, 29.573]], "elements": ["W", "W", "W", "W", "W", "W", "W", "W", "Si", "Si", "Si", "Si", "Si", "Si", "Si", "Si", "Si", "Si", "Si", "Si", "Si", "Si", "Si", "Si", "W", "W", "W", "W", "W", "W", "W", "W", "Si", "Si", "Si", "Si", "Si", "Si", "Si", "Si", "Si", "Si", "Si", "Si", "Si", "Si", "Si", "Si", "W", "W", "W", "W", "W", "W", "W", "W", "Si", "Si", "Si", "Si", "Si", "Si", "Si", "Si", "Si", "Si", "Si", "Si", "Si", "Si", "Si", "Si", "W", "W", "W", "W", "W", "W", "W", "W", "Si", "Si", "Si", "Si", "Si", "Si", "Si", "Si", "Si", "Si", "Si", "Si", "Si", "Si", "Si", "Si", "Na", "Na", "Na", "Na", "Na", "Na", "Na", "Na", "Na", "Na", "Na", "Na", "Na", "Na", "Na", "Na", "Na", "Na", "Na", "Na", "Na", "Na", "Na", "Na", "Na", "Na", "Na", "Na", "Na", "Na", "Na", "Na", "Na", "Na", "Na", "Na", "Na", "Na", "Na", "Na", "Na", "Na", "Na", "Na"], "positions_angstrom": [[-10.157, 1.958, 5.678], [-7.878, -1.961, 5.678], [-5.648, 1.958, 5.678], [-3.418, 5.877, 5.678], [-7.927, 5.877, 5.678], [-1.139, 1.958, 5.678], [-12.387, -1.961, 5.678], [-14.666, 1.958, 5.678], [-7.875, 3.285, 5.501], [-5.597, -0.634, 5.501], [-3.366, 3.285, 5.501], [-14.614, -0.634, 5.501], [-5.645, 7.204, 5.501], [-12.336, -4.553, 5.501], [-10.106, -0.634, 5.501], [-12.384, 3.285, 5.501], [-12.439, 0.632, 5.5], [-10.16, -3.287, 5.5], [-7.93, 0.632, 5.5], [-5.7, 4.55, 5.5], [-10.209, 4.55, 5.5], [-3.421, 0.632, 5.5], [-14.669, -3.287, 5.5], [-16.948, 0.632, 5.5], [-13.527, 0.0, 7.82], [-11.248, -3.919, 7.82], [-9.018, 0.0, 7.82], [-6.788, 3.919, 7.82], [-6.739, -3.919, 7.82], [-4.509, 0.0, 7.82], [-2.279, 3.919, 7.82], [0.0, 0.0, 7.82], [-11.27, 1.312, 7.82], [-8.992, -2.607, 7.82], [-6.762, 1.312, 7.82], [-4.531, 5.231, 7.82], [-4.483, -2.607, 7.82], [-2.253, 1.312, 7.82], [-13.5, -2.607, 7.82], [-11.222, -6.526, 7.82], [-9.044, 2.607, 7.82], [-6.765, -1.312, 7.82], [-4.535, 2.607, 7.82], [-15.783, -1.312, 7.82], [-2.256, -1.312, 7.82], [-13.504, -5.231, 7.82], [-11.274, -1.312, 7.82], [-8.995, -5.231, 7.82], [-10.157, 1.966, 10.054], [-7.878, -1.966, 10.05], [-5.647, 1.95, 10.058], [-3.417, 5.883, 10.062], [-3.371, -1.965, 10.056], [-1.142, 1.954, 10.063], [-12.389, -1.953, 10.06], [-10.106, -5.871, 10.054], [-7.907, 3.262, 10.113], [-5.623, -0.654, 10.108], [-3.394, 3.264, 10.102], [-14.647, -0.65, 10.121], [-1.116, -0.646, 10.11], [-12.368, -4.562, 10.094], [-10.143, -0.654, 10.095], [-7.859, -4.569, 10.125], [-12.412, 0.654, 10.106], [-10.129, -3.265, 10.113], [-7.893, 0.654, 10.098], [-5.666, 4.563, 10.092], [-5.619, -3.27, 10.122], [-3.388, 0.648, 10.124], [-14.641, -3.264, 10.106], [-12.364, -7.193, 10.105], [-13.53, 0.015, 12.266], [-11.265, -3.909, 12.251], [-9.019, -0.002, 12.214], [-6.77, 3.903, 12.242], [-11.297, 3.922, 12.276], [-4.505, -0.017, 12.271], [-2.28, 3.92, 12.253], [-4.556, 7.837, 12.283], [-11.245, 1.302, 12.343], [-8.966, -2.575, 12.394], [-6.74, 1.317, 12.452], [-4.519, 5.236, 12.347], [-9.002, 5.223, 12.432], [-2.231, 1.336, 12.478], [-13.496, -2.589, 12.377], [-15.764, 1.34, 12.302], [-9.068, 2.574, 12.424], [-6.795, -1.3, 12.338], [-4.539, 2.591, 12.354], [-15.802, -1.331, 12.467], [-6.83, 6.487, 12.323], [-13.518, -5.238, 12.337], [-11.293, -1.319, 12.44], [-13.592, 2.608, 12.452], [-7.924, 3.676, 15.137], [-10.653, 5.798, 15.079], [-11.809, 2.161, 15.09], [-13.48, 7.943, 15.231], [-14.528, 4.341, 15.115], [-15.768, 0.767, 15.078], [-17.498, 6.322, 15.124], [-18.906, 2.796, 15.106], [-20.15, -0.599, 15.079], [-21.616, 5.196, 15.111], [-9.534, 9.463, 15.117], [-5.748, 4.357, 18.066], [-8.621, 6.522, 18.115], [-9.808, 2.916, 18.144], [-11.48, 8.633, 18.166], [-12.637, 5.036, 18.137], [-13.828, 1.431, 18.124], [-15.518, 7.157, 18.151], [-16.701, 3.595, 18.053], [-17.965, 0.059, 18.041], [-19.61, 5.732, 18.138], [-20.878, 2.225, 18.136], [-7.739, 3.617, 21.088], [-10.621, 5.755, 21.088], [-11.829, 2.192, 21.088], [-13.504, 7.892, 21.088], [-14.711, 4.33, 21.088], [-15.919, 0.767, 21.088], [-17.594, 6.467, 21.088], [-18.802, 2.905, 21.088], [-20.009, -0.658, 21.088], [-21.684, 5.042, 21.088], [-9.414, 9.317, 21.088], [-5.694, 4.33, 24.064], [-8.576, 6.467, 24.064], [-9.784, 2.905, 24.064], [-11.459, 8.605, 24.064], [-12.666, 5.042, 24.064], [-13.874, 1.48, 24.064], [-15.549, 7.18, 24.064], [-16.756, 3.617, 24.064], [-17.964, 0.055, 24.064], [-19.639, 5.755, 24.064], [-20.846, 2.192, 24.064]]}, "work_of_adhesion_is_capped": "The calculated work to part is larger than the metal's own work of cohesion, so the work of adhesion is the latter. The work to part is the interface's, and a margin of under about 0.1 J/m² doesn't settle which would break first.", "run_times": ["search of a film's placings with PET-MAD (140 atoms): 56 s on 16 vCPUs (Intel Xeon).", "r²SCAN+rVV10 relaxation of a slab, 5 runs (44 to 140 atoms): 17 to 595 s each on 16 vCPUs (AMD EPYC, Intel Xeon)."]}